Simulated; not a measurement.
{"formula": "Nb6RhGa", "space_group": "Pm-3", "property": "Bader charges", "method": {"name": "r²SCAN, with Bader's analysis of the density", "program": "our DFT code", "known_error": "In our tests on over 100 crystals, our DFT code's and VASP's mean charges of an element differed by 0.01 e in the median, and by about 0.3 e at most, in perchlorates, where our DFT code's match a calculation with all the electrons."}, "notes": ["A Bader charge is not an oxidation state: in a salt it's usually smaller, and in an alloy it also counts how the atoms share the space.", "Our own script averages the atoms' charges, and gives any maximum of the density on a bond between two like atoms of a non-metal or metalloid to those atoms.", "Electrons between the atoms, as in an electride, count as an atom's unless the density has a maximum there."], "structure": {"cell": {"a": 5.153}, "sites": [["Nb", "6f", 0.2458, 0, 0.5], ["Rh", "1a", 0, 0, 0], ["Ga", "1b", 0.5, 0.5, 0.5]], "relaxed_in": "r²SCAN", "starting_structure": "a calculated one from the Alexandria database"}, "values": {"mean_charges_e": {"Nb": 0.45, "Rh": -1.73, "Ga": -0.94}, "mean_basin_volumes_Å3": {"Nb": 16.3, "Rh": 21.0, "Ga": 17.9}}, "ground_state": {"method": "r²SCAN", "program": "our DFT code", "energy_above_hull_meV_per_atom": 17, "magnetic_order": "none"}, "run_times": {"this_property": ["Our DFT code, r²SCAN single point with Bader charges (8 atoms, 686 k-points): 24 s on 4 vCPUs (AMD EPYC)."]}}